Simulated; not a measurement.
{"formula": "CdMn2(P2O7)2", "space_group": "P-1", "property": "relaxed structure and formation energy", "method": {"name": "r²SCAN+U (U = 1.7 eV on Mn)", "program": "dft", "known_error": "On oxides and halides with a U in our tests, it missed measured formation enthalpies by 0.03 eV per atom and volumes by 1% on average. Its competing phases and elements may have used any of our builds. Put on one zero, their energies agreed within 0.13 meV per atom in nine of ten, but about one magnetic run in fifty ended in another state."}, "notes": ["A learned potential took the relaxation's first steps, and DFT finished it. No distortion of lower symmetry was looked for, except any that an order of spins or orbitals brings, so the crystal may be unstable against one.", "The hull is built from a list of measured and predicted phases of these elements, in the same method. Most of those were relaxed by a learned potential and then loosely by DFT, which in a few left the potential's cell as it was.", "The energies of the metals with a U, and of O₂, F₂ and Cl₂, each have a shift that is fitted to measured formation enthalpies.", "A label such as Mn1 counts that element's sites, in the structure's order.", "The formation energy is relative to hcp Cd, Mn's fitted energy, black P (measured enthalpies usually start from red P or else from white P, which lies higher) and O₂'s fitted energy.", "Our list of phases has no other structure of this formula, so none was compared.", "Its gap is called direct or indirect in the zone of the magnetic cell, which is twice as large as the crystal's primitive cell and folds its bands.", "In our tests on oxides, the gap in r²SCAN with a U missed measured ones by 0.5 eV on average, and was about as often too wide as too narrow.", "r²SCAN+U can choose the wrong magnetic order, or give one to a crystal that really has none."], "caution": "Some of these results are doubtful; see the notes after them.", "values": {"formation_energy_eV_per_atom": -2.321, "energy_above_hull_meV_per_atom": 0, "band_gap_eV": 1.74, "gap_is_direct": true, "least_direct_gap_eV": 1.74, "density_g_per_cm3": 3.8, "volume_Å3_per_atom": 11.86, "magnetic_order": "antiferromagnetic", "kind_of_order_is_decided_in_this_method": true, "net_moment_μB_per_formula_unit": 0.0, "dimensions_of_bonding": 3, "is_polar": false, "nearest_neighbours_Å": {"P–O": 1.49, "Mn–O": 1.87, "Cd–O": 2.29}, "neighbours": {"Cd": "6 O (2 at 2.29, 2 at 2.38 and 2 at 2.41 Å) [CdO₆ octahedron, angles 70 to 110°]", "Mn1": "6 O (2 at 1.87, 2 at 1.88 and 2 at 2.35 Å) [MnO₆ octahedron, uneven bonds]", "Mn2": "6 O (2 at 1.87, 2 at 2.00 and 2 at 2.22 Å) [MnO₆ octahedron, uneven bonds, angles 81 to 99°]", "P1 and P2": "4 O at 1.49 to 1.61 Å", "O1, O5 and O6": "1 P at 1.49 to 1.52 Å and 1 Mn at 1.87 to 1.88 Å (P–O–Mn 133 to 155°)", "O2 and O7": "1 P at 1.53 to 1.54 Å, 1 Mn at 2.00 to 2.22 Å and 1 Cd at 2.38 to 2.41 Å", "O3": "1 P at 1.52 Å, 1 Cd at 2.29 Å and 1 Mn at 2.35 Å", "O4": "2 P at 1.57 and 1.61 Å (141° apart)"}, "shortest_distances_of_other_pairs_Å": {"Cd–Mn": 3.56}, "lowest_mixture_of_other_formulas": [{"formula": "MnPO4", "space_group": "P2_1/c", "share_of_atoms": 0.571, "formation_energy_eV_per_atom": -2.34, "structure_is_by_analogy": true}, {"formula": "CdP2O6", "space_group": "Pbca", "share_of_atoms": 0.429, "formation_energy_eV_per_atom": -2.275, "structure_is_from": "the Materials Project"}], "energy_above_that_mixture_meV_per_atom": -9}, "structure": {"cell": {"a": 4.757, "b": 7.078, "c": 7.863, "alpha": 85.93, "beta": 85.97, "gamma": 70.81}, "sites": [["Cd", "1a", 0, 0, 0], ["Mn", "1b", 0, 0, 0.5], ["Mn", "1e", 0.5, 0.5, 0], ["P", "2i", 0.0336, 0.3818, 0.2434], ["P", "2i", 0.4027, 0.2044, 0.7247], ["O", "2i", 0.0875, 0.2125, 0.375], ["O", "2i", 0.1, 0.6617, 0.9166], ["O", "2i", 0.2027, 0.0737, 0.7414], ["O", "2i", 0.1989, 0.4298, 0.6747], ["O", "2i", 0.3224, 0.427, 0.2017], ["O", "2i", 0.3778, 0.832, 0.4278], ["O", "2i", 0.4612, 0.7908, 0.1057]], "relaxed_in": "r²SCAN+U (U = 1.7 eV on Mn)", "before_relaxation": {"source": "a guess, made by putting other elements into another crystal's structure, and relaxing or resizing it with learned potentials", "space_group": "P-1", "cell": {"a": 4.869, "b": 6.972, "c": 7.925, "alpha": 87.32, "beta": 84.01, "gamma": 72.07}, "sites": [["Cd", "1a", 0, 0, 0], ["Mn", "1b", 0, 0, 0.5], ["Mn", "1e", 0.5, 0.5, 0], ["P", "2i", 0.0297, 0.3737, 0.2449], ["P", "2i", 0.4013, 0.2195, 0.7274], ["O", "2i", 0.0872, 0.2119, 0.3795], ["O", "2i", 0.0942, 0.6821, 0.9076], ["O", "2i", 0.2092, 0.0836, 0.7484], ["O", "2i", 0.2128, 0.4395, 0.6718], ["O", "2i", 0.303, 0.4326, 0.1987], ["O", "2i", 0.3659, 0.8305, 0.4191], ["O", "2i", 0.4835, 0.7612, 0.1028]]}}, "notes_on_the_results": {"notes": ["Through its 6 O, Cd shares edges with 2 Mn, and corners with 2 Mn and 6 P. Through its 6 O, Mn1 shares corners with 2 Cd and 6 P. Through its 6 O, Mn2 shares edges with 2 Cd, and corners with 6 P. Through its 4 O, P1 shares corners with 1 Cd, 3 Mn and 1 P (P–O–P 141°). Through its 4 O, P2 shares corners with 2 Cd, 3 Mn and 1 P (P–O–P 141°).", "Occupations of the d shells' natural orbitals, out of 1 for each spin, with U = 1.7 eV on Mn: Mn1, majority 0.99 × 3, 0.98, 0.38 and minority 0.24, 0.12, 0.09, 0.07, 0.06; Mn2, majority 1.00, 0.99 × 3, 0.42 and minority 0.24, 0.13, 0.09, 0.07, 0.03.", "The electrons with a U may settle in several states, and this is the lowest that a search found in this cell."]}, "run_times": {"relaxation_and_ground_state": ["The learned potential PET-OMat, first guess at the structure, which DFT may not use (21 atoms): 11 s on 4 vCPUs (AMD EPYC).", "r²SCAN+U single point, 22 runs (spin-polarised): from 7 s (21 atoms, 48 k-points) to 1.8 min (42 atoms, 96 k-points) on 16 vCPUs, summing to 8.7 min.", "r²SCAN+U search for the lowest filling of the orbitals, 2 runs (spin-polarised, light settings): 25 s (21 atoms, 12 k-points) and 69 s (42 atoms, 6 k-points) on 4 vCPUs.", "r²SCAN+U relaxation (21 atoms, 48 k-points, spin-polarised, 14 steps): 34 s on 16 vCPUs (AMD EPYC).", "r²SCAN+U single point with band energies, 3 runs (42 atoms, 96 k-points, spin-polarised): from 52 s (bands at 30 k-points) to 96 s (bands at 98 k-points) on 16 vCPUs (AMD EPYC), summing to 3.4 min.", "Together these used 3.5 vCPU-hours."]}}